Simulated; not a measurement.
{"formula": "Cd3ZnSe4", "space_group": "P-43m", "property": "point defect", "of": {"defect": "interstitial Se"}, "method": {"name": "HSE06 supercell at one k-point, with the atoms held where r²SCAN+rVV10 left them after a search in PBEsol, and corrected for its size", "program": "VASP 6.6.1, with our DFT code for the band gap and the permittivities, and pydefect 0.10.1 for the correction", "known_error": "This sort of defect wasn't checked systematically, but donors' levels deeper than 0.1 eV were 0.3 eV from measured ones on average, and anion vacancies' 0.5 eV."}, "notes": ["Charges from +4 to −2 were calculated, in a supercell of 48 atoms whose images lie 10.4 Å apart. There, at one mean-value k-point, away from Γ, VASP relaxed 24 defect structures with PBEsol, and then, with r²SCAN+rVV10, the best at each charge that the defect held. A relaxation stops, often at its first step in the second functional, once it is predicted to gain under 4 meV more in the first or 8 meV in the second, and that gain is counted. One that runs out of steps may have up to 50 meV left. The size correction (after Kumagai and Oba) uses a static permittivity of 9.8.", "Each charge's spin was chosen in PBEsol, at a k-point that splits degenerate levels, so a higher one may be the true one. Only its likeliest places were calculated, so a lower one may have been missed. Only the nearest neighbours are listed, so longer bonds may be left out.", "The remaining notes are on the crystal's structure and ground state.", "The gap in r²SCAN+rVV10 is typically 20 to 30% too narrow, by our tests."], "values": {"host_band_gap_eV": 1.7, "stable_charges": [1, 0], "transition_levels": [{"charges": "+1/0", "above_valence_band_eV": 0.39, "below_conduction_band_eV": 1.31}]}, "structure": {"cell": {"a": 5.984}, "sites": [["Cd", "3c", 0, 0.5, 0.5], ["Zn", "1a", 0, 0, 0], ["Se", "4e", 0.2376, 0.2376, 0.2376]], "relaxed_in": "r²SCAN+rVV10", "starting_structure": "a calculated one from the Materials Project"}, "ground_state": {"method": "r²SCAN+rVV10", "program": "our DFT code", "energy_above_hull_meV_per_atom": 9, "magnetic_order": "none"}, "notes_on_the_results": {"notes": ["VASP then ran HSE06 on three of the defect's structures and on the perfect cell, with the atoms held. Those are the states that were stable in r²SCAN or might become so, and the hybrid hasn't tested any other charge. The valence-band top is the perfect cell's highest level, moved by r²SCAN's step from its k-point to the true top, and the gap of 1.7 eV is HSE06's by our DFT code.", "As the Fermi level rises through the gap, the defect's charge goes from +1 to 0. (+1/0) lies 0.39 eV above the valence-band top and 1.31 eV below the conduction-band bottom. No negative state was found to be stable in the gap.", "Counting from the valence-band top, the study from r²SCAN+rVV10's energies, in the same gap, has (+1/0) at 0.36 eV.", "At a charge of 0, it has 1 Se at 2.43 Å and 3 Cd at 2.61 to 2.77 Å, and one Se atom has moved 1.3 Å away from it. At a charge of +1, with one unpaired electron and 78% of the atoms' spin on two Se, it has 1 Se at 2.34 Å and 3 Cd at 2.67 to 2.84 Å, and one Se atom has moved 1.3 Å away from it."]}, "run_times": {"this_property": ["Our DFT code, r²SCAN single point, 2 runs (8 atoms): 8 s (54 k-points) and 8 s (256 k-points) on 4 vCPUs (AMD EPYC).", "Our DFT code, r²SCAN single point with band energies, 3 runs (8 atoms): from 5 s (5×5×5 k-mesh, bands at 4 k-points) to 9 s (54 k-points, bands at 19 k-points) on 4 vCPUs (AMD EPYC), summing to 21 s.", "Our DFT code, HSE06 single point (8 atoms, 5×5×5 k-mesh): 32 s on 16 vCPUs (AMD EPYC).", "Our DFT code, r²SCAN DFPT Γ-point phonons, permittivity and Born charges with their ground state (8 atoms, 108 k-points, 500-point k-mesh for the density and further k-points of its own for the field's response): 44 s on 16 vCPUs (AMD EPYC).", "pydefect, finite-size charge corrections, 27 runs: 2 to 3 s each on 4 vCPUs, summing to 67 s.", "Its runs, timed or not, include those on the perfect crystal, and the semilocal search for the defect's structures."]}}